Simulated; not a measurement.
{"formula": "NiFe2O4", "space_group": "Imma", "property": "the optical frequencies, with the atoms that move in each", "method": {"name": "lattice dynamics at Γ, starting from the crystal as relaxed in HSE06+D3", "program": "our DFT code", "run_in": "HSE06+D3", "as_run": ["Our DFT code calculated the vibrations at Γ by perturbation theory in HSE06+D3, for the relaxed crystal, in its magnetic order. The force constants come from a coarser k-mesh than usual, on which soft polar vibrations come out too soft."], "in_general": "The harmonic frequencies at the zone centre of the primitive cell are calculated in the ground state's own method and magnetic order, for a metal or an insulator. They leave out the longitudinal shift, anharmonicity and the rest of the zone, so they can't show that a crystal is stable. Against 15 or more crystals' measurements, r²SCAN's and HSE06's highest frequency was typically 2 or 3% off, more if soft. Our DFT code gives the force constants, or VASP the forces on displaced atoms, from which our own scripts take them. The scripts impose the crystal's symmetry and the acoustic sum rule, and find the modes.", "caveats": ["The real crystal is a cubic inverse spinel, with Ni and Fe mixed on the octahedral sites. This is an ordered model of it, in Imma, whose a and b axes lie at 45° to the cube's."]}, "notes": ["Our DFT code calculated the vibrations at Γ by perturbation theory in HSE06+D3, for the relaxed crystal, in its magnetic order. The force constants come from a coarser k-mesh than usual, on which soft polar vibrations come out too soft."], "caution": "Some of these results are doubtful; see the notes after them.", "values": {"lowest_optical_vibration_at_Γ_in_cm⁻¹": 148, "highest_vibration_at_Γ_without_the_longitudinal_shift_in_cm⁻¹": 732}, "structure": {"cell": {"a": 5.883, "b": 5.861, "c": 8.255}, "sites": [["Ni", "4a", 0, 0, 0], ["Fe", "4c", 0.25, 0.25, 0.25], ["Fe", "4e", 0, 0.25, 0.6211], ["O", "8h", 0, 0.0145, 0.2488], ["O", "8i", 0.2416, 0.25, 0.0094]], "relaxed_in": "HSE06+D3", "starting_structure": "a calculated one from the Materials Project"}, "notes_on_the_results": {"notes": ["Optical vibrations at Γ in cm⁻¹, each with the element that has the largest share of its kinetic energy: 148 (72% Fe), 151 (67% Fe), 162 (67% Ni), 170 (90% Fe), 185 (52% Ni), 202 (52% Fe), 215 (77% Fe), 219 (68% Ni), 219 (78% Fe), 226 (79% Fe), 230 (59% Ni), 323 (99% O), 333 (100% O), 335 (52% O), 340 (99% O), 342 (100% O), 348 (98% O), 354 (54% Ni), 356 (45% Fe), 357 (67% Fe), 375 (60% O), 379 (68% O), 385 (84% Fe), 392 (88% O), 406 (84% O), 414 (79% O), 485 (90% O), 486 (99% O), 492 (98% O), 498 (89% O), 506 (86% O), 557 (85% O), 573 (86% O), 583 (91% O), 587 (85% O), 600 (91% O), 626 (92% O), 707 (98% O), 732 (100% O). In a polar crystal these are the transverse frequencies.", "Each element's frequency in cm⁻¹, if one of its atoms moved in every primitive cell, all in step, with the other atoms held, as a root mean square over sites and directions: Ni 256, Fe 290 and O 471. The root mean square of all the frequencies at Γ, with the three acoustic ones as zero, is 400 cm⁻¹."], "on_the_method": {"caveats": ["D3's coefficients change steeply with this crystal's size, which may have given it a false cell, energy, modulus or magnetic order."]}}, "run_times": {"this_calculation": ["Our DFT code, HSE06+D3 DFPT Γ-point phonons with their ground state (14 atoms, 3×3×3 k-mesh, spin-polarised): 11 min on 16 vCPUs (AMD EPYC)."]}}